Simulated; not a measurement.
{"formula": "CsMgAsO4·6H2O", "space_group": "F-43m", "property": "band gap under pressure", "method": {"name": "r²SCAN, from cells of slightly less and more volume with the shape and atoms relaxed, at 0 K", "program": "dft", "known_error": "In our tests of r²SCAN on nine mostly stiff crystals without moments, the gap's dE/d ln V was on average 1.0 eV from the measured one and its dE/dP 7 meV per GPa, though a soft crystal's error per GPa can be many times that."}, "notes": ["The remaining notes are on the crystal's structure and ground state.", "The gap in r²SCAN is typically 20 to 30% too narrow, by our tests."], "caution": "Some of these results are doubtful; see the notes after them.", "values": {"gap_slope_with_pressure_meV_per_GPa": 94.1, "gap_slope_with_log_volume_eV": -4.44, "least_direct_gap_slope_with_log_volume_eV": -4.95, "hydrostatic_bulk_modulus_GPa": 47.2}, "structure": {"cell": {"a": 10.169}, "sites": [["Cs", "4a", 0, 0, 0], ["Mg", "4c", 0.25, 0.25, 0.25], ["H", "48h", 0.1938, 0.1938, 0.5102], ["As", "4b", 0.5, 0.5, 0.5], ["O", "16e", 0.5961, 0.5961, 0.5961], ["O", "24g", 0.0462, 0.25, 0.25]], "relaxed_in": "r²SCAN", "starting_structure": "a measured one from the Crystallography Open Database"}, "ground_state": {"method": "r²SCAN", "program": "dft", "energy_above_hull_meV_per_atom": 0, "band_gap_eV": 4.98, "magnetic_order": "none"}, "notes_on_the_results": {"notes": ["With 2% less and more volume (steps of 0.02 in ln V), and the shape and atoms relaxed, the pressure changes by +0.99 and −0.90 GPa, which is a bulk modulus of 47.2 GPa.", "The r²SCAN gap changes by +86 meV when squeezed and by −92 meV when stretched, so dE/d ln V is −4.44 eV and dE/dP is 94.1 meV per GPa.", "The least direct gap changes by +97 meV when squeezed and by −101 meV when stretched, so its dE/d ln V is −4.95 eV and its dE/dP is 105.0 meV per GPa.", "In this method a strain lowers the structure's energy, so it is mechanically unstable, and these results are for it with its symmetry kept."]}, "run_times": {"this_property": ["r²SCAN relaxation in a fixed cell, 3 runs (25 atoms, 6×6×6 k-mesh): from 10 s (1 step) to 18 s (5 steps) on 16 vCPUs (AMD EPYC), summing to 46 s.", "r²SCAN single point with band energies, 3 runs (25 atoms, 4×4×4 k-mesh, bands at 8 k-points): 16 s each on 4 vCPUs (AMD EPYC), summing to 48 s.", "Together these used 15 vCPU-minutes."]}}